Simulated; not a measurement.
{"formula": "TlBr3", "space_group": "R-3", "property": "relaxed structure and formation energy", "method": {"name": "r²SCAN+rVV10", "program": "our DFT code", "known_error": "On layered crystals in our tests, it missed measured formation enthalpies by 0.08 eV per atom and volumes by 1.9% on average. Its competing phases and elements may have used any of our builds. Put on one zero, their energies agreed within 0.13 meV per atom in nine of ten, but about one magnetic run in fifty ended in another state."}, "notes": ["A learned potential took the relaxation's first steps, and DFT finished it. No distortion of lower symmetry was looked for, except any that an order of spins or orbitals brings, so the crystal may be unstable against one.", "The values with spin–orbit coupling rest on a further run, with no atom moved. All the others leave it out. In our tests on six compounds, our DFT code and VASP differed by 0.01 eV per atom on average in the coupling's effect on the formation energy.", "The hull is built from a list of measured and predicted phases of these elements, in the same method. Most of those were relaxed by a learned potential and then loosely by DFT, which in a few left the potential's cell as it was.", "Without spin–orbit coupling, which lowers free atoms of Tl, Pb, Bi and Po, the cohesive energy is too high.", "The formation energy is relative to hcp Tl and solid Br₂.", "The gap of a halide in r²SCAN+rVV10 is typically 25 to 35% too narrow, by our tests.", "With spin–orbit coupling a gap in r²SCAN+rVV10 is usually too narrow, so it needn't be nearer the real one than the gap without."], "caution": "Some of these results are doubtful; see the notes after them.", "values": {"formation_energy_eV_per_atom": -0.578, "energy_above_hull_meV_per_atom": 0, "cohesive_energy_eV_per_atom": 2.28, "band_gap_eV": 1.83, "gap_is_direct": false, "least_direct_gap_eV": 1.9, "density_g_per_cm3": 5.76, "volume_Å3_per_atom": 32.01, "magnetic_order": "none", "formation_energy_with_spin_orbit_eV_per_atom": -0.561, "band_gap_with_spin_orbit_eV": 1.71, "least_direct_gap_with_spin_orbit_eV": 1.79, "dimensions_of_bonding": 2, "is_polar": false, "nearest_neighbours_Å": {"Tl–Br": 2.77}, "neighbours": {"Tl": "6 Br at 2.77 Å [TlBr₆ octahedron]", "Br": "2 Tl at 2.77 Å (91° apart)"}, "shortest_distances_of_other_pairs_Å": {"Tl–Tl": 3.96}, "lowest_mixture_of_other_formulas": [{"formula": "TlBr2", "space_group": "Pnna", "share_of_atoms": 0.75, "formation_energy_eV_per_atom": -0.714, "structure_is_from": "the Materials Project"}, {"formula": "Br2", "share_of_atoms": 0.25}], "energy_above_that_mixture_meV_per_atom": -42}, "measured": ["Measured on TlBr3 (phase not stated): formation enthalpy -250 kJ/mol (298.15 K).", "Measured on TlBr3 (phase not stated): formation enthalpy -59 kcal/mol (298 K).", "Measured on TlBr3 (phase not stated): formation enthalpy -247 kJ/mol (298 K)."], "structure": {"cell": {"a": 6.856, "c": 18.874}, "sites": [["Tl", "6c", 0, 0, 0.166], ["Br", "18f", 0.0018, 0.342, 0.4153]], "relaxed_in": "r²SCAN+rVV10", "before_relaxation": {"source": "a calculated one from the Alexandria database", "space_group": "R-3", "cell": {"a": 7.081, "c": 21.021}, "sites": [["Tl", "6c", 0, 0, 0.1665], ["Br", "18f", 0.0004, 0.3555, 0.4224]]}}, "notes_on_the_results": {"notes": ["Through its 6 Br, Tl shares edges with 3 Tl.", "The strongest bonds, judged by their lengths, form layers, and the shortest contact between those is Br–Br at 3.84 Å.", "Another structure of this formula, one built by analogy with a form of InBr₃, in space group C2/m, lies 1 meV per atom above the crystal, which counts as a tie, and has nearly the same volume.", "No moments survive from a start with parallel spins.", "The band gap is indirect, from a point near k = (0.26, −0.13, 0.56) to Γ. The least direct gap lies at Γ. Here k is in the reciprocal axes of the conventional cell."]}, "run_times": {"relaxation_and_ground_state": ["The learned potential PET-MAD, first guess at the structure, which DFT may not use (8 atoms): 19 s on 4 vCPUs (AMD EPYC).", "Our DFT code, r²SCAN+rVV10 single point, 2 runs (8 atoms): 9 s (50 k-points, spin-polarised) and 10 s (3×3×3 k-mesh) on 4 vCPUs (Intel Xeon).", "Our DFT code, r²SCAN+rVV10 relaxation (8 atoms, 50 k-points, 7 steps): 16 s on 4 vCPUs (Intel Xeon).", "Our DFT code, r²SCAN+rVV10 relaxation (8 atoms, 196 k-points, 2 steps): 10 s on 16 vCPUs (Intel Xeon).", "Our DFT code, r²SCAN+rVV10 single point with band energies, 3 runs (8 atoms, 50 k-points): from 5 s (bands at 15 k-points) to 16 s (bands at 21 k-points) on 4 vCPUs (Intel Xeon), summing to 32 s.", "Our DFT code, r²SCAN+rVV10+SOC single point with band energies, 2 runs (8 atoms, 3×3×3 k-mesh): 4 s (bands at 9 k-points) and 4 s (with a search for the band edges over many further k-points) on 16 vCPUs (Intel Xeon).", "Together these used 11 vCPU-minutes."]}}